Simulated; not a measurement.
{"formula": "Hf2Rh", "space_group": "I4/mmm", "property": "optical response and colour of a metal", "method": {"name": "r²SCAN", "program": "dft", "known_error": "In our tests on 21 metals, its reflectance near 633 nm missed the measured one by 4 percentage points in the median, but by 19 to 28 in copper, TiN and AuAl₂, and in an earlier test by 38 in VN."}, "notes": ["The spectrum is that of independent particles, without local fields or spin–orbit coupling. The free electrons' damping isn't calculated, but taken as 0.1 eV. The transitions between bands are smeared by 0.1 eV, and their lifetimes, which would smooth peaks and dips, are left out.", "A reflectance is a flat surface's at normal incidence, and the colour is that of its mirror reflection in daylight. They and ε are means over polarisations. The film is free-standing and has that mean ε, and the sunlight is AM1.5G. The sphere is far smaller than the wavelength, and a value for a range is a mean over photon energy. The dip is the lowest clear local minimum from 390 to 750 nm, and its place is only rough.", "The lowest plasmon is taken as the first energy at which ε₁ rises through zero with an ε₂ under 2, or under 5 if that zero is sharp. The strongest peak of energy loss can lie far higher. Over 8 eV ε₁ often grazes zero, so the plasmon can be many eV wide, and another zero could have counted. Its energy hasn't been tested against measurement."], "structure": {"cell": {"a": 3.246, "c": 10.58}, "sites": [["Hf", "4e", 0, 0, 0.3445], ["Rh", "2a", 0, 0, 0]], "relaxed_in": "r²SCAN", "starting_structure": "a calculated one from the Alexandria database"}, "values": {"unscreened_plasma_energy_of_free_electrons_eV": 4.43, "least_unscreened_plasma_energy_over_polarisations_eV": 3.95, "polarisation_of_plasmon_and_onset": "across c", "lowest_plasmon_eV": 9.69, "interband_onset_eV": null, "reflectance_percent": {"450 nm": 51, "550 nm": 58, "633 nm": 51, "650 nm": 50}, "permittivity_at_633_nm": {"ε1": 7.6, "ε2": 22}, "dip_in_reflectance": {"wavelength_nm": 420, "reflectance_percent": 47}, "interband_ε2": {"0.5 eV": 62, "0.75 eV": 41, "1 eV": 24, "1.25 eV": 19, "1.5 eV": 21, "2 eV": 22, "3 eV": 15, "5 eV": 9.8}, "colour_CIELAB": {"L*": 79, "a*": -6, "b*": 4, "C*": 7}, "sunlight_absorbed_by_an_opaque_piece_percent": 43, "daylight_through_a_10_nm_film_percent": 18, "width_of_hyperbolic_range_eV": 0.0, "absorption_of_a_small_sphere_in_water_um2_per_um3": {"400 to 700 nm": 13, "700 to 1350 nm": 6.1}, "mean_interband_ε2_from_800_to_2500_nm": 30}, "ground_state": {"method": "r²SCAN", "program": "dft", "energy_above_hull_meV_per_atom": 0, "magnetic_order": "none"}, "notes_on_the_results": {"notes": ["The free electrons' plasma energy is 4.43 eV (4.7 across c and 4.0 along c). The plasmon is given for light polarised across c, where the crystal conducts best. That polarisation's ε₁ first rises through zero at 1.37 eV, but with an ε₂ of 19 that is too damped to count as a plasmon. The lowest zero that is sharp, or has little loss, is the plasmon at 9.69 eV.", "Up to 8 eV, the mean ε₂ of the transitions between bands has a local peak of 27 at 2.2 eV. For light polarised across c, the ε₂ of the transitions between bands is already over 1 at 0.3 eV, the lowest energy that is looked at, so no onset is given. A clear window, in which it stays under 1 just above the plasmon, is looked for only where the plasmon lies under 5 eV.", "At 633 nm, depending on the polarisation, it reflects 50% across c and 54% along c, a contrast of 4 points.", "The absorption of a small sphere of it in water has no strong, clear peak between 0.5 and 5 eV, but rises to 55 μm² per μm³ by 5 eV. The sphere's plasmon needs ε₁ near −3.5 and a small ε₂.", "From 3.83 eV to 4.16 eV, ε₁ is negative for one polarisation and positive for another, and that is the widest of several such stretches. But to count as hyperbolic it has to be larger in size than ε₂ in both, and no such range is 0.05 eV wide. Within that stretch it comes nearest at 4.00 eV, where ε is −1.2 + 13i across c and 2.0 + 11i along c."]}, "run_times": {"this_property": ["r²SCAN single point with independent-particle optics (3 atoms, 1,125 k-points, 68 bands, k·p interpolation between the k-points): 42 s on 4 vCPUs (AMD EPYC)."]}}